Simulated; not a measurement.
{"formula": "Ti6N", "space_group": "P-31m", "property": "Bader charges", "method": {"name": "r²SCAN, with Bader's analysis of the density", "program": "our DFT code", "known_error": "In our tests on over 100 crystals, our DFT code's and VASP's mean charges of an element differed by 0.01 e in the median, and by about 0.3 e at most, in perchlorates, where our DFT code's match a calculation with all the electrons."}, "notes": ["A Bader charge is not an oxidation state: in a salt it's usually smaller, and in an alloy it also counts how the atoms share the space.", "Our own script averages the atoms' charges, and gives any maximum of the density on a bond between two like atoms of a non-metal or metalloid to those atoms.", "Electrons between the atoms, as in an electride, count as an atom's unless the density has a maximum there."], "structure": {"cell": {"a": 5.114, "c": 4.752}, "sites": [["Ti", "6k", 0.3269, 0, 0.2587], ["N", "1a", 0, 0, 0]], "relaxed_in": "r²SCAN", "starting_structure": "a calculated one, made by putting other elements into a structure from the Materials Project or the Crystallography Open Database and relaxing it with the learned potential PET-OMat"}, "values": {"mean_charges_e": {"Ti": 0.33, "N": -1.95}, "mean_basin_volumes_Å3": {"Ti": 16.0, "N": 11.4}}, "ground_state": {"method": "r²SCAN", "program": "our DFT code", "energy_above_hull_meV_per_atom": 22, "magnetic_order": "none"}, "run_times": {"this_property": ["Our DFT code, r²SCAN single point with Bader charges (7 atoms, 1,100 k-points): 23 s on 4 vCPUs (AMD EPYC)."]}}